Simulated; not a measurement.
{"formula": "La2In3Si", "space_group": "Pmm2", "property": "optical response and colour of a metal", "method": {"name": "r²SCAN", "program": "dft", "known_error": "In our tests on 21 metals, its reflectance near 633 nm missed the measured one by 4 percentage points in the median, but by 19 to 28 in copper, TiN and AuAl₂, and in an earlier test by 38 in VN."}, "notes": ["The spectrum is that of independent particles, without local fields or spin–orbit coupling. The free electrons' damping isn't calculated, but taken as 0.1 eV. The transitions between bands are smeared by 0.1 eV, and their lifetimes, which would smooth peaks and dips, are left out.", "A reflectance is a flat surface's at normal incidence, and the colour is that of its mirror reflection in daylight. They and ε are means over polarisations. The film is free-standing and has that mean ε, and the sunlight is AM1.5G. The sphere is far smaller than the wavelength, and a value for a range is a mean over photon energy. The dip is the lowest clear local minimum from 390 to 750 nm, and its place is only rough.", "r²SCAN misplaces the f levels of La, so the transitions from or to them are unreliable.", "The lowest plasmon is taken as the first energy at which ε₁ rises through zero with an ε₂ under 2, or under 5 if that zero is sharp. The strongest peak of energy loss can lie far higher. Over 8 eV ε₁ often grazes zero, so the plasmon can be many eV wide, and another zero could have counted. Its energy hasn't been tested against measurement."], "values": {"unscreened_plasma_energy_of_free_electrons_eV": 3.04, "least_unscreened_plasma_energy_over_polarisations_eV": 2.68, "polarisation_of_plasmon_and_onset": "along a", "lowest_plasmon_eV": 12.25, "interband_onset_eV": null, "reflectance_percent": {"450 nm": 46, "550 nm": 44, "633 nm": 52, "650 nm": 54}, "permittivity_at_633_nm": {"ε1": -2.2, "ε2": 15}, "dip_in_reflectance": {"wavelength_nm": 530, "reflectance_percent": 44}, "interband_ε2": {"0.5 eV": 20, "0.75 eV": 19, "1 eV": 25, "1.25 eV": 36, "1.5 eV": 28, "2 eV": 15, "3 eV": 16, "5 eV": 7.7}, "plasmonic_quality_−ε1/ε2_at_633_nm": 0.14, "colour_CIELAB": {"L*": 73, "a*": 5, "b*": -1, "C*": 5}, "sunlight_absorbed_by_an_opaque_piece_percent": 47, "daylight_through_a_10_nm_film_percent": 31, "width_of_hyperbolic_range_eV": 0.0, "absorption_of_a_small_sphere_in_water_um2_per_um3": {"400 to 700 nm": 16, "700 to 1350 nm": 4.5}, "mean_interband_ε2_from_800_to_2500_nm": 26}, "structure": {"cell": {"a": 4.626, "b": 4.457, "c": 8.008}, "sites": [["La", "1a", 0, 0, 0], ["La", "1c", 0.5, 0, 0.4714], ["In", "1b", 0, 0.5, 0.3135], ["In", "1b", 0, 0.5, 0.6561], ["In", "1d", 0.5, 0.5, 0.8329], ["Si", "1d", 0.5, 0.5, 0.1561]], "relaxed_in": "r²SCAN", "starting_structure": "a guess, made by putting other elements into a known structure and scaling its cell"}, "ground_state": {"method": "r²SCAN", "program": "dft", "energy_above_hull_meV_per_atom": 63, "magnetic_order": "none"}, "notes_on_the_results": {"notes": ["The free electrons' plasma energy is 3.04 eV (3.5 along a, 2.7 along b and 2.9 along c). The plasmon is given for light polarised along a, where the crystal conducts best. That polarisation's ε₁ first rises through zero at 0.66 eV, but with an ε₂ of 24 that is too damped to count as a plasmon. The lowest zero that is sharp, or has little loss, is the plasmon at 12.25 eV.", "Up to 8 eV, the mean ε₂ of the transitions between bands has local peaks of 36 at 1.3 eV and 17 at 2.9 eV. For light polarised along a, the ε₂ of the transitions between bands is already over 1 at 0.3 eV, the lowest energy that is looked at, so no onset is given. A clear window, in which it stays under 1 just above the plasmon, is looked for only where the plasmon lies under 5 eV.", "At 633 nm, depending on the polarisation, it reflects 52% along a, 47% along b and 57% along c, a contrast of 9 points by the unrounded values.", "The absorption of a small sphere of it in water has no strong, clear peak between 0.5 and 5 eV, but rises to 66 μm² per μm³ by 5 eV. The sphere's plasmon needs ε₁ near −3.5 and a small ε₂.", "From 2.90 eV to 4.32 eV, ε₁ is negative for one polarisation and positive for another, and that is the widest of several such stretches. But to count as hyperbolic it has to be larger in size than ε₂ in both, and no such range is 0.05 eV wide. Within that stretch it comes nearest at 3.11 eV, where ε is −3.6 + 16i along a, 2.3 + 10i along b and −1.9 + 17i along c."]}, "run_times": {"this_property": ["r²SCAN single point with independent-particle optics (6 atoms, 392 k-points, 196-point k-mesh for the optics, 104 bands, k·p interpolation between the k-points): 72 s on 4 vCPUs (AMD EPYC)."]}}